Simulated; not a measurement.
{"formula": "Ti2FeNiBi2", "space_group": "I-42d", "property": "relaxed structure and formation energy", "method": {"name": "r²SCAN", "program": "dft", "known_error": "On compounds other than oxides and halides in our tests, it missed measured formation enthalpies by 0.06 eV per atom and volumes by 1.6% on average. Its competing phases and elements may have used any of our builds. Put on one zero, their energies agreed within 0.13 meV per atom in nine of ten, but about one magnetic run in fifty ended in another state."}, "notes": ["A learned potential took the relaxation's first steps, and DFT finished it. No distortion of lower symmetry was looked for, except any that an order of spins or orbitals brings, so the crystal may be unstable against one.", "The values with spin–orbit coupling rest on a further run, with no atom moved and the spins started along c. All the others leave it out. In our tests on four compounds of Pb, formation energies lay 0.12 eV per atom below measured enthalpies on average without the coupling, and 0.03 below with it.", "The hull is built from a list of measured and predicted phases of these elements, in the same method. Most of those were relaxed by a learned potential and then loosely by DFT, which in a few left the potential's cell as it was.", "In our tests the cohesive energies of 22 transition metals missed by 0.4 eV per atom on average, and a compound carries its elements' errors in proportion.", "Without spin–orbit coupling, which lowers free atoms of Tl, Pb, Bi and Po, the cohesive energy is too high.", "Our list of phases has no other structure of this formula, so none was compared.", "r²SCAN puts the magnetic metals Cr, Fe and Co too low in energy beside many of their compounds, so one that has been made can seem unstable, most of all where that element is among its competing phases. In our tests, the formation energies of CoSb, Co₂P, Zr₂Co, HfCo₂, FeGe, FeSi and Cr₃Si lay about 0.1 to 0.2 eV per atom above measured ones, but those of Pt's alloys with Cr or Fe (CrPt₃, FePt, FePt₃ and Fe₃Pt) lay about as far below.", "Without spin–orbit coupling, the gap in r²SCAN of a compound of Pb, Bi or Po can be far wider than the real one, as it is in PbTe and Bi₂Te₃.", "r²SCAN can choose the wrong magnetic order, or give one to a crystal that really has none."], "structure": {"cell": {"a": 6.053, "c": 12.083}, "sites": [["Ti", "8d", 0.2384, 0.25, 0.125], ["Fe", "4a", 0, 0, 0], ["Ni", "4b", 0, 0, 0.5], ["Bi", "8d", 0.7458, 0.25, 0.125]], "relaxed_in": "r²SCAN", "before_relaxation": {"source": "a calculated one from the Open Quantum Materials Database", "space_group": "I-42d", "cell": {"a": 6.053, "c": 12.07}, "sites": [["Ti", "8d", 0.2365, 0.25, 0.125], ["Fe", "4a", 0, 0, 0], ["Ni", "4b", 0, 0, 0.5], ["Bi", "8d", 0.7476, 0.25, 0.125]]}}, "values": {"formation_energy_eV_per_atom": -0.207, "energy_above_hull_meV_per_atom": 46, "cohesive_energy_eV_per_atom": 4.08, "band_gap_eV": 0.22, "gap_is_direct": false, "least_direct_gap_eV": 0.45, "density_g_per_cm3": 9.43, "volume_Å3_per_atom": 18.44, "magnetic_order": "ferrimagnetic", "kind_of_order_is_decided_in_this_method": true, "net_moment_μB_per_formula_unit": 0.0, "formation_energy_with_spin_orbit_eV_per_atom": -0.161, "band_gap_with_spin_orbit_eV": 0.21, "dimensions_of_bonding": 3, "is_polar": false, "nearest_neighbours_Å": {"Ti–Fe": 2.58, "Ni–Bi": 2.6}, "neighbours": {"Ti": "2 Fe at 2.58 Å, 2 Ni at 2.66 Å and 6 Bi at 2.98 to 3.07 Å", "Fe": "4 Ti at 2.58 Å and 4 Bi at 2.63 Å", "Ni": "4 Bi at 2.60 Å and 4 Ti at 2.66 Å", "Bi": "2 Ni at 2.60 Å, 2 Fe at 2.63 Å and 6 Ti at 2.98 to 3.07 Å"}, "lowest_mixture_of_other_formulas": [{"formula": "TiBi2", "space_group": "I4/mcm", "share_of_atoms": 0.393, "formation_energy_eV_per_atom": -0.164, "structure_is_by_analogy": true}, {"formula": "TiFe2", "space_group": "Fd-3m", "share_of_atoms": 0.25, "formation_energy_eV_per_atom": -0.218, "structure_is_by_analogy": true}, {"formula": "TiNi3", "space_group": "P6_3/mmc", "share_of_atoms": 0.222, "formation_energy_eV_per_atom": -0.465, "structure_is_from": "the Materials Project"}, {"formula": "Ti8Bi9", "space_group": "P4/nmm", "share_of_atoms": 0.135, "formation_energy_eV_per_atom": -0.227, "structure_is_from": "the Materials Project"}], "energy_above_that_mixture_meV_per_atom": 46}, "notes_on_the_results": {"notes": ["The formation energy is relative to ω-Ti (lower in r²SCAN than its usual form), ferromagnetic bcc Fe, ferromagnetic fcc Ni and rhombohedral Bi.", "The TiFe₂ in the mixture lies 7 meV per atom below a measured form, which is in space group P6_3/mmc (COD 1539904).", "The band gap is indirect, from the zone-boundary point k = (0.5, 0.5, 0) to a point near k = (0, 0, 0.5). Both edges of the gap belong to the spin of the negative moments. The least direct gap within one spin lies at Γ. Here k is in the reciprocal axes of the conventional cell.", "Spin–orbit coupling changes the gap by at most a third, and on average narrows the direct gaps by under a third of the least one, so the bands are taken not to be inverted by it."]}, "run_times": {"relaxation_and_ground_state": ["The learned potential PET-OMat, first guess at the structure, which DFT may not use (12 atoms): 9 s on 4 vCPUs (Intel Xeon).", "r²SCAN single point, 7 runs (12 atoms, spin-polarised): from 49 s to 83 s (both of those: 75 k-points, light settings) on 4 vCPUs (AMD EPYC), summing to 7.7 min.", "r²SCAN single point, 3 runs (24 atoms, spin-polarised, light settings): from 34 s (32 k-points) to 89 s (64 k-points) on 16 vCPUs (AMD EPYC), summing to 3.0 min.", "r²SCAN relaxation, 2 runs (12 atoms, spin-polarised): 19 s (5×5×5 k-mesh, 5 steps) and 35 s (147 k-points, 7 steps) on 16 vCPUs (AMD EPYC).", "r²SCAN single point, 11 runs (12 atoms): from 9 s (75 k-points, light settings) to 45 s (200 k-points, spin-polarised) on 4 vCPUs (AMD EPYC), summing to 4.9 min.", "r²SCAN single point, 5 runs (spin-polarised, light settings): from 14 s (12 atoms, 75 k-points) to 48 s (24 atoms, 64 k-points) on 16 vCPUs (AMD EPYC), summing to 2.0 min.", "r²SCAN single point with band energies, 2 runs (12 atoms, 200 k-points, spin-polarised): 17 s (bands at 26 k-points) and 30 s (bands at 72 k-points) on 16 vCPUs (AMD EPYC).", "r²SCAN single point with band energies (12 atoms, 75 k-points, bands at 15 k-points, spin-polarised): 28 s on 4 vCPUs (AMD EPYC).", "r²SCAN+SOC single point with band energies, 2 runs (12 atoms, 75 k-points): 24 s (bands at 15 k-points) and 34 s (with a search for the band edges over many further k-points) on 16 vCPUs (AMD EPYC).", "Together these used 2.9 vCPU-hours."]}}